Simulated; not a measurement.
{"formula": "CoAl2", "space_group": "P4/mmm", "property": "orbital make-up of the electronic states", "method": {"name": "r²SCAN, with Löwdin's projections of the states", "program": "our DFT code", "known_error": "In our tests on 61 crystals, our DFT code and VASP agreed within 0.05 eV on a centre and 1 point on a share nine times in ten, but another choice of orbitals often changes a share by 10 to 60% of itself, and typically moves a centre by 0.1 eV, or by 0.3 for an early metal's d and 0.7 for a metal's p."}, "notes": ["Our DFT code projects the states on free atoms' orbitals, made orthogonal by Löwdin's method, and our own script averages over energy, so counts and shares are approximate.", "A shell's centre is the mean energy of the middle 80% of its filled states, over all its element's atoms, and its marks are the means around their 10% and 90% points. Its count includes its share of the bonds, so a formally empty shell has one too.", "Energies are from the Fermi level, and states are counted down to −12 eV, or −17 for Al 3p. A shell may have gaps between its marks, so its centre is a mean and needn't be a level. Weight in a distant band can pull a mark far out, and the centre too.", "Densities of states are of both spins, and are converged to about 5%, except beside narrow peaks and in dips. Those at the Fermi level are averaged over about 0.1 eV, so beside a steep edge they take in its tail.", "The rest of the states lies in shells that aren't named, such as most elements' outer s, or in no orbital, as between the atoms. Most metals' empty p shells aren't projected on, so their neighbours' counts and shares take in part of that weight.", "The remaining notes are on the crystal's structure and ground state.", "r²SCAN puts the magnetic metals Cr, Fe and Co too low in energy beside many of their compounds, so one that has been made can seem unstable, most of all where that element is among its competing phases."], "caution": "The crystal's structure or ground state is in some doubt; see the notes after the results.", "values": {"filled_shells": {"Co 3d": {"electrons_per_atom": 8.1, "centre_eV": -2.16, "lower_mark_eV": -3.9, "upper_mark_eV": -0.9}, "Al 3p": {"electrons_per_atom": 2.2, "centre_eV": -4.02, "lower_mark_eV": -7.9, "upper_mark_eV": -1.3}}, "states_at_the_fermi_level_per_eV_per_atom": 0.45, "mean_states_per_eV_per_atom_in_ranges_from_the_fermi_level": {"−1.5 to 0 eV": 0.63, "−0.3 to 0 eV": 0.33, "0 to 0.3 eV": 0.46, "0 to 1.5 eV": 0.44}, "shares_at_the_fermi_level_percent": {"Co 3d": 56, "Al 3p": 38, "the rest": 7}, "states_at_the_fermi_level_per_eV_per_atom_of_its_element": {"Co 3d": 0.74, "Al 3p": 0.25}}, "structure": {"cell": {"a": 4.086, "c": 2.627}, "sites": [["Co", "1a", 0, 0, 0], ["Al", "2e", 0, 0.5, 0.5]], "relaxed_in": "r²SCAN", "starting_structure": "a calculated one from the Alexandria database"}, "ground_state": {"method": "r²SCAN", "program": "our DFT code", "energy_above_hull_meV_per_atom": 79, "magnetic_order": "none"}, "notes_on_the_results": {"notes": ["Within 1.5 eV of the Fermi level the density of states, per eV and atom and averaged over about 0.1 eV, is highest (1.49) at −1.05 eV. It stays above half of that from −1.28 to −0.88 eV. Within 1.5 eV of the Fermi level it is lowest (0.29) at −0.25 eV.", "The remaining notes are on the crystal's structure and ground state.", "The crystal's relaxation began in space group I4/mcm with 6 atoms in the primitive cell, and ended within 0.03 Å of the higher symmetry of space group P4/mmm.", "Another structure of this formula, one from Alexandria in space group Fd-3m, lies 34 meV per atom below the crystal."]}, "run_times": {"this_property": ["Our DFT code, r²SCAN single point with density of states (3 atoms, 1,053 k-points, 6,400-point k-mesh for the density of states): 15 s on 4 vCPUs (Intel Xeon)."]}}